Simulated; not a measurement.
{"formula": "ScCoCuAl", "space_group": "F-43m", "property": "altermagnetism and spin splitting", "method": {"name": "r²SCAN", "program": "dft", "known_error": "Its classing of a given order agreed with a second analysis for all 137 antiferromagnets in our tests, so it is as sure as the calculated order and structure."}, "notes": ["The remaining notes are on the crystal's structure and ground state.", "r²SCAN puts the magnetic metals Cr, Fe and Co too low in energy beside many of their compounds, so one that has been made can seem unstable, most of all where that element is among its competing phases.", "r²SCAN can give a metal moments that are too large, or that the real one lacks, and can choose the wrong order."], "structure": {"cell": {"a": 6.119}, "sites": [["Sc", "4a", 0, 0, 0], ["Co", "4c", 0.25, 0.25, 0.25], ["Cu", "4d", 0.75, 0.75, 0.75], ["Al", "4b", 0.5, 0.5, 0.5]], "relaxed_in": "r²SCAN", "starting_structure": "a calculated one from the Open Quantum Materials Database"}, "values": {"is_altermagnet": false, "largest_spin_moment_within_a_sphere_μB": 1.56}, "ground_state": {"method": "r²SCAN", "program": "dft", "energy_above_hull_meV_per_atom": 29, "magnetic_order": "antiferromagnetic"}, "notes_on_the_results": {"notes": ["In the calculated order, spins are opposed in 2/3 of the Co–Co pairs at 4.33 Å and in none at 6.12 Å. The real crystal's pattern can be another.", "It isn't an altermagnet, since a translation takes one spin's atoms to the other's, which makes the two spins' bands the same at every k-point. None of the orders that were searched is one."]}}